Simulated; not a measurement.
{"formula": "SrSn2Se4", "space_group": "Fdd2", "property": "relaxed structure and ground state", "method": {"name": "AM05", "program": "VASP 6.6.1", "in_general": "The crystal is relaxed with density functional theory in VASP, a plane-wave PAW code, using AM05, a GGA functional, with spin. DFT starts from a learned potential's guess (PET-MAD or PET-OMat) where that lies near the starting structure, and from the starting structure too where the guess goes far. A few collinear magnetic orders are tried wherever a moment survives, and the relaxation keeps the starting symmetry unless such an order lowers it. All this is at 0 K, for perfectly ordered crystals, without zero-point energy, spin–orbit coupling, a Hubbard U or long-range dispersion forces. VASP gives the energies, forces and stresses, and our own optimiser moves the atoms and the cell, with the stress corrected for the finite cutoff."}, "values": {"volume_Å3_per_atom": 30.09, "density_g_per_cm3": 5.05, "formation_energy_eV_per_atom": -0.825, "band_gap_eV": 1.15, "least_direct_gap_eV": 1.19, "magnetic_order": "none"}, "structure": {"cell": {"a": 21.126, "b": 21.315, "c": 14.97}, "sites": [["Sr", "8a", 0, 0, 0], ["Sr", "8a", 0, 0, 0.4761], ["Sr", "16b", 0.0035, 0.2465, 0.9905], ["Sn", "16b", 0.0576, 0.126, 0.1923], ["Sn", "16b", 0.0816, 0.3774, 0.2727], ["Sn", "16b", 0.1053, 0.3739, 0.7756], ["Sn", "16b", 0.114, 0.1246, 0.7523], ["Se", "16b", 0.038, 0.3744, 0.5895], ["Se", "16b", 0.0292, 0.1221, 0.8739], ["Se", "16b", 0.016, 0.1273, 0.352], ["Se", "16b", 0.0271, 0.3764, 0.0735], ["Se", "16b", 0.111, 0.2217, 0.652], ["Se", "16b", 0.1113, 0.0286, 0.6498], ["Se", "16b", 0.1197, 0.2213, 0.1384], ["Se", "16b", 0.1202, 0.0309, 0.138]], "relaxed_in": "AM05", "starting_structure": "a measured one from the Crystallography Open Database", "before_relaxation": {"space_group": "Fdd2", "cell": {"a": 21.892, "b": 21.893, "c": 13.547}, "sites": [["Sr", "8a", 0, 0, 0], ["Sr", "8a", 0, 0, 0.4948], ["Sr", "16b", 0.0018, 0.2473, 0.9958], ["Sn", "16b", 0.0683, 0.1254, 0.2067], ["Sn", "16b", 0.0741, 0.3748, 0.2785], ["Sn", "16b", 0.1127, 0.3761, 0.7489], ["Sn", "16b", 0.114, 0.1246, 0.7488], ["Se", "16b", 0.0317, 0.3755, 0.6107], ["Se", "16b", 0.0337, 0.1231, 0.8794], ["Se", "16b", 0.0359, 0.127, 0.3844], ["Se", "16b", 0.0369, 0.3743, 0.0979], ["Se", "16b", 0.1205, 0.2153, 0.6332], ["Se", "16b", 0.121, 0.0355, 0.6299], ["Se", "16b", 0.1222, 0.2156, 0.1301], ["Se", "16b", 0.1227, 0.034, 0.1329]]}}, "measured": ["The calculation began from the structure of COD 4000406 (Assoud et al., Chemistry of Materials, 2004, doi:10.1021/cm0499242)."], "notes_on_the_results": {"notes": ["Relaxed SrSn₂Se₄: space group Fdd2, 56 atoms in the primitive cell, 30.09 Å³ per atom, 5.05 g/cm³", "Neighbours: Sr1 and Sr3 have 8 Se at 3.07 to 3.49 Å. Sr2 has 8 Se at 3.06 to 3.56 Å. Sn1 and Sn4 have 4 Se at 2.54 to 2.56 Å [SnSe₄ tetrahedron, angles 103 to 119°]. Sn2 and Sn3 have 4 Se at 2.79 to 3.20 Å [SnSe₄, with angles of 87 to 135°; more Se from 3.69 Å]. Se1, Se4 and Se8 have 2 Sn (1 at 2.54 to 2.55 and 1 at 2.87 to 3.20 Å) and 2 Sr at 3.06 to 3.34 Å. Se2, Se3, Se6 and Se7 have 2 Sn at 2.55 to 2.84 Å (79 to 102° apart) and 2 Sr at 3.22 to 3.56 Å. Se5 has 2 Sn at 2.56 and 2.91 Å (78° apart) and 2 Sr at 3.20 and 3.49 Å. The shortest Sn–Sn distance is 3.45 Å and Sr–Sn 3.91 Å.", "DFT ends in this structure both from the starting structure and from a learned potential's guess.", "Formation energy: −0.825 eV per atom, from fcc Sr (space group Fm-3m), grey Sn (space group Fd-3m) and trigonal Se (space group P3_121).", "Magnetism: no moments survive from a start with parallel spins.", "Band gap (AM05): 1.15 eV, indirect, from a point near k = (0.28, 0, 0.3) to a point near k = (0, 0, 0.39). At their nearest, the two edges' k-points lie 0.09 Å⁻¹ apart. The least direct gap is 1.19 eV, at a point near k = (0.19, 0, 0.36). Here k is in the reciprocal axes of the conventional cell."]}, "run_times": {"this_calculation": ["The learned potential PET-MAD, first guess at the structure, which DFT may not use (56 atoms): 29 s on 4 vCPUs (AMD EPYC).", "VASP, AM05 single point, 3 runs (56 atoms): from 12 min (4 k-points, spin-polarised, light settings) to 84 min (16 k-points) on 32 vCPUs, summing to 2.0 h.", "The learned potential PET-OMat, finite-difference Hessian to precondition DFT's relaxation, 3 runs (56 atoms): 18 to 19 s each on 4 vCPUs (AMD EPYC), summing to 56 s.", "VASP, AM05 relaxation, 3 runs (56 atoms, 4 k-points): from 50 min (6 steps) to 2.4 h (18 steps) on 32 vCPUs (AMD EPYC), summing to 4.9 h.", "VASP, AM05 single point with band energies (56 atoms, 2×2×2 k-mesh, bands at 101 k-points): 3.3 h on 32 vCPUs (Intel Xeon).", "Together these used 326 vCPU-hours."]}}